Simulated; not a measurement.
{"formula": "NaSrCeBr6", "space_group": "P-31c", "property": "band gap", "method": {"name": "HSE06, without phonons or spin–orbit coupling", "program": "dft", "known_error": "We have no test on such magnets, and in our tests on 44 magnetic insulators of 3d metals HSE06 missed the measured gap by 0.7 eV on average."}, "notes": ["The remaining notes are on the crystal's structure and ground state.", "r²SCAN+U can choose the wrong magnetic order, or give one to a crystal that really has none."], "caution": "The crystal's structure or ground state is in some doubt; see the notes after the results.", "structure": {"cell": {"a": 7.427, "c": 13.388}, "sites": [["Na", "2c", "1/3", "2/3", 0.25], ["Sr", "2b", 0, 0, 0], ["Ce", "2d", "2/3", "1/3", 0.25], ["Br", "12i", 0.0033, 0.3461, 0.627]], "relaxed_in": "r²SCAN+U (U = 1 eV on Ce)", "starting_structure": "a calculated one from the Alexandria database"}, "values": {"band_gap_eV": 4.82, "gap_type": "direct", "valence_top_at": "M", "conduction_bottom_at": "M", "least_direct_gap_eV": 4.82, "sizes_of_the_largest_moments_within_atomic_spheres_μB": {"Ce": 0.99}}, "ground_state": {"method": "r²SCAN+U", "program": "dft", "energy_above_hull_meV_per_atom": 27, "band_gap_eV": 2.14, "magnetic_order": "ferromagnetic", "kind_of_order_is_decided_in_this_method": false}, "notes_on_the_results": {"notes": ["Both edges belong to the majority spin.", "The remaining notes are on the crystal's structure and ground state.", "The magnetic order is undecided, since the lowest states are too close to rank with confidence. The spins lie 7.4 Å or more apart and hardly couple, so they would be paramagnetic at all but the lowest temperatures."]}, "run_times": {"this_property": ["HSE06 single point with band energies (18 atoms, 18 k-points, bands at 2 k-points, spin-polarised): 4.8 min on 16 vCPUs (Intel Xeon)."]}}